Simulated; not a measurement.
{"formula": "K2AlF5·H2O", "space_group": "Cmcm", "property": "point defect", "of": {"defect": "Ba on K's site"}, "method": {"name": "r²SCAN supercell at one k-point, searched from several starting structures in PBEsol, relaxed in VASP, given its energies by single points in our DFT code, corrected for its size, and set against HSE06's band edges", "program": "VASP 6.6.1 for the supercells' structures, with our DFT code for their energies, our DFT code for the band edges and the permittivity, and pydefect 0.10.1 for the correction", "known_error": "Twenty donors' levels were 0.15 eV from measured ones on average, but the seven deeper than 0.1 eV were 0.4 off and the worst 1.4; formation energies were 0.5 eV off for Schottky and Frenkel pairs, nearly all in halides, and a like calculation of neutral oxygen vacancies was 0.8 eV off. All those tests but the oxygen vacancies' had VASP's energies for the supercells, and not our DFT code's. The cells weren't relaxed again in our DFT code, which would usually change the energies only slightly."}, "notes": ["Charges from +1 to −1 were calculated, in a supercell of 88 atoms whose images lie 11.0 Å apart. There, at one mean-value k-point, away from Γ, VASP relaxed eleven defect structures with PBEsol, and then, with r²SCAN, the best at each charge that the defect held. A relaxation stops, often at its first step in the second functional, once it is predicted to gain under 4 meV more in the first or 8 meV in the second, and that gain is counted. One that runs out of steps may have up to 50 meV left. The size correction (after Kumagai and Oba) uses a static permittivity of 5.5 to 6.1 by axis.", "This Ba has its usual valence at a charge of +1, so at −1 the last electrons may be trapped on the host's atoms beside it. Only the nearest neighbours are listed, so longer bonds may be left out. HSE06 often makes so wide a gap too narrow, by a few tenths of an eV or, in the widest, by over 2 eV, so levels may lie further from one edge or both than is given, and one just inside the true gap may be missed. The edges' error also passes into the formation energies of charged states, and of those with a shallow or localised carrier.", "The remaining notes are on the crystal's structure and ground state.", "The gap in r²SCAN is typically 20 to 30% too narrow, by our tests."], "caution": "Some of these results are doubtful; see the notes after them.", "structure": {"cell": {"a": 9.045, "b": 7.992, "c": 7.489}, "sites": [["K", "8g", 0.2161, 0.2809, 0.25], ["Al", "4a", 0, 0, 0], ["O", "4c", 0, 0.5315, 0.25], ["H", "8f", 0, 0.3938, 0.6474], ["F", "4c", 0, 0.0016, 0.25], ["F", "8e", 0.1967, 0, 0], ["F", "8f", 0, 0.2238, 0.5]], "relaxed_in": "r²SCAN", "starting_structure": "a measured one from the Crystallography Open Database"}, "values": {"host_band_gap_eV": 8.35, "stable_charges": [1, -1], "transition_levels": [{"charges": "+1/-1", "above_valence_band_eV": 6.73, "below_conduction_band_eV": 1.63}], "formation_energy_with_fermi_level_at_valence_band_top_eV": {"+1": -3.56, "-1": 9.89}, "formation_energy_with_fermi_level_in_mid_gap_eV": 0.61, "growth_for_these_energies": {"favours_the_defect": "most", "chemical_potentials_from_elements_at_0_K_eV": {"Ba": -6.0, "K": -2.76}, "in_equilibrium_with": ["H₂ gas at 1000 K and 1 bar", "solid H₂O from the Materials Project", "solid K₃AlF₆ from the Materials Project", "solid Al(OH)₃ from the Materials Project", "solid KBaAlF₆ from our own calculations"]}}, "ground_state": {"method": "r²SCAN", "program": "our DFT code", "energy_above_hull_meV_per_atom": 0, "magnetic_order": "none"}, "notes_on_the_results": {"notes": ["Aligned by the mean electrostatic potential, HSE06's valence-band top lies 0.98 eV below r²SCAN's, and its conduction-band bottom 0.27 eV above r²SCAN's, whose gap is 7.11 eV with the supercell's settings. Unless it is said below, a deep level stays put while those edges move, so its depth changes by that edge's shift.", "The formation energies and levels are from single points in our DFT code with r²SCAN, at the same k-point, on the structures that VASP relaxed: the perfect cell's and the defect's at charges of +1 and −1, and also as the trapped electron distorts it. The elements' energies are our DFT code's too, as the chemical potentials are. The structures, the spins and the orbitals that decide which states count are VASP's. So are r²SCAN's own gap and band edges above.", "The level (+1/−1) takes more than one electron at once (negative U), and there the charge 0 lies 0.94 eV higher with its electron self-trapped (and its self-interaction taken out).", "At a charge of +1, it has 10 F at 2.67 to 3.05 Å, 2 O at 2.77 to 3.14 Å and 2 H at 3.04 Å, where K had 10 F at 2.68 to 3.18 Å, 2 O at 2.80 to 3.25 Å and 2 H at 3.02 Å. At a charge of −1, it has 2 H at 2.46 to 3.09 Å, 2 O at 2.49 to 3.36 Å and 6 F at 2.62 to 2.94 Å, where K had 10 F at 2.68 to 3.18 Å, 2 O at 2.80 to 3.25 Å and 2 H at 3.02 Å (of which 1 H is now 3.43 Å away and 4 F are now 3.33 to 3.93 Å away), and lies 0.6 Å off the site, and one H atom has moved 3.0 Å off its site.", "At a charge of −1 the extra electrons spread widely from each of the search's usual starting structures that settled in PBEsol, whose conduction band lies too low. So four distorted starting structures were relaxed again at a k-point where that band lies 0.70 eV higher. The lowest structure that kept those electrons localised was relaxed in r²SCAN at the usual k-point, and kept them there too.", "These further numbers aren't settled. The distortion that traps the electron costs 3.27 eV, so that its light would peak at 4.40 eV.", "With the Fermi level at the valence-band top, the formation energy is 4.11 eV at a charge of 0. By these runs that charge is never stable.", "F₂, H₂ and O₂ are taken as no richer than at 1000 K and 1 bar, and all else is at 0 K. With the Fermi level less than 3.56 eV above the valence-band top its energy is below zero, so it would form until it had pushed the Fermi level back."]}, "run_times": {"this_property": ["Our DFT code, r²SCAN single point (22 atoms, 36 k-points): 26 s on 4 vCPUs (Intel Xeon).", "Our DFT code, HSE06 single point (22 atoms, 3×3×3 k-mesh): 17 s on 16 vCPUs (AMD EPYC).", "Our DFT code, r²SCAN single point with band energies (22 atoms, 64 k-points, bands at 4 k-points): 22 s on 4 vCPUs (Intel Xeon).", "Our DFT code, r²SCAN DFPT Γ-point phonons, permittivity and Born charges with their ground state (22 atoms, 36 k-points, further k-points of its own for the field's response): 30 s on 16 vCPUs (AMD EPYC).", "pydefect, finite-size charge corrections, 18 runs: 1 to 3 s each on 4 vCPUs, summing to 37 s.", "Our DFT code, r²SCAN single point, 4 runs (88 atoms, 1 k-point): from 47 s to 50 s (both of those: charged cell) on 4 vCPUs (Intel Xeon), summing to 3.3 min.", "Our DFT code, r²SCAN single point with band energies (22 atoms, 64 k-points, bands at 14 k-points): 22 s on 4 vCPUs (Intel Xeon).", "Its runs, timed or not, include those on the perfect crystal, and any on an element, but not those behind its hull of competing phases."]}}